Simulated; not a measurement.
{"fragment": "Ru(acac)(CO)2", "formula": "RuC7H7O4", "covered_by": "Si*, 25 in the cell, or 15.7 a nm²", "abbreviations": {"acac": "acetylacetonate, C5H7O2"}, "face": "Ru(0001)", "about": "Part of a network of reactions for the thermal atomic layer deposition of Ru on itself. The slab was cut from the crystal at rev-vdW-DF2's lattice (a = 2.711, c = 4.276 Å), and is 6.4 Å thick, with its lowest 50% of atoms held. In rev-vdW-DF2's tests of this slab with Cl, CO and an adatom, a finer k-mesh than the energies' moved an energy of adsorption by up to 0.01 eV (0.5%), a wider cell (where the site was the same) by 0.01 eV (0.6%), and more held layers by 0.07 eV (3.3%), where the percentages are of those energies' mean size.", "method": "Plane-wave PAW DFT in our DFT code. rev-vdW-DF2 made the structures and vibrations, from starts that learned potentials proposed, and r²SCAN+rVV10, optB88-vdW and RPBE are single points on those structures. optB88-vdW is close kin to rev-vdW-DF2, so their agreement shows little. RPBE has no dispersion, so it binds large fragments too weakly, to the slab and to each other. A star marks what is adsorbed. Energies are electronic, with no zero-point energy unless they say so. PET-MAD ran with D3 dispersion. The slab is Ru100, with its lowest 50 atoms held, in a cell of 1.59 nm² by 27.5 Å, with a dipole correction. Its k-mesh is 2×2 shifted for structures and 3×3 shifted for energies, which are extrapolated from a Gaussian smearing of 0.2 eV. Each energy had a search for lower electronic states. rev-vdW-DF2's also tested for a magnet, and the other methods have spin only where it found one. In a bond or a structure the slab's atoms are marked (s) and the layer's (l), and z is from the slab's highest atom under the layer alone. Atoms count as bonded within 1.22 times the sum of their covalent radii plus 0.1 Å, and hollows of different stacking aren't told apart. Wavenumbers are with the slab held still, so by the reduced mass the stretch of a bond to one of its atoms is too low, by up to about half where that atom is much the lighter. The layer is held still too, so the stretch of a heavy atom's bond to one of its light atoms can be several times too low. The layer serves as the surface. Its atoms stay near their places in the lowest arrangement found in which all touch the slab, and none of the slab's moves by over about 1.8 Å. Each energy is taken against that layer alone. Whatever the equation names is added to the whole layer. Whether such a layer would form, or last at a process's temperature, isn't tested here.", "the_layer_alone_in_rev-vdW-DF2": {"copies_by_their_bonds": {"Si to 3 Ru": 23, "no bond to the slab": 2}, "contacts_of_bonding_length_between_copies": {"Si–Si": 59}}, "known_errors": ["Against 9 binding energies of H, O and small molecules on Ru, Rh and Ir, derived from measurements, the mean absolute error was 0.33 eV (29% of the mean size) in rev-vdW-DF2, 0.49 (43%) in r²SCAN+rVV10, 0.33 (29%) in optB88-vdW and 0.29 (25%) in RPBE. In rev-vdW-DF2, all of them were too strong. RPBE's error is mostly that of NH₃ and two alkanes, which it binds too weakly or not at all. In rev-vdW-DF2, 7 differences between them of over 0.2 eV (0.61 on average) were 25% off, and 100% had the right sign. So rev-vdW-DF2 missed our pass mark (0.2 eV and 25%, with differences under 50% off and 85% right in sign). Trends between faces are barely tested. No measured case had a halogen, a precursor or a large ligand, or was on Mo or a compound.", "In all 26 whole reactions that were checked against tabulated enthalpies (of metal halides, carbonyls and RuO₄), all four methods put the way from the gaseous precursor to the film too far uphill, by a mean 1.6 to 1.9 eV a molecule (47% to 57% of the mean size). Their spread doesn't show this error, and how it's shared among the steps is unknown.", "That check is of clean faces. Among spectators only two values were checked, water's binding among O on Ru and CO's barrier to burning among O on Rh (with 0.44 of a layer, against the measured 0.5), and the mean absolute error was 0.18 eV (20% of the mean size) in rev-vdW-DF2, 0.33 (37%) in r²SCAN+rVV10, 0.18 (21%) in optB88-vdW and 0.27 (30%) in RPBE. These are too few for a pass.", "A lower arrangement may exist. A fragment that is no step's reactant has seldom had such a start.", "Of 161 random states and tops on covered faces, a search twice as long from another seed found one lower by over 0.1 eV for 29 (18%), by 1.12 eV at most, and only a higher one for 25. It found one for 1 of the 2 that had none.", "In 14 random cases with no spin in the narrower cells, VASP's r²SCAN+rVV10 gave the saddles' heights over their two ends within 0.008 eV of this program's on average (1.0% of their mean size), and 0.04 eV at worst."], "search": "The learned potential PET-MAD relaxed 112 starts, and then 96 changes to the lowest. Another learned potential relaxed the lowest again, with more starts. DFT relaxed 4 of the proposed structures.", "reaction": "Ru(solid) + 7 CH4(g) + 4 H2O(g) → Ru(acac)(CO)2* + 14.5 H2(g)", "its_energy_eV": {"covered": {"rev-vdW-DF2": 6.4, "r²SCAN+rVV10": 7.05, "optB88-vdW": 5.96, "RPBE": 8.65, "range": "2.69 eV, 38% of their mean size (1.09 eV without RPBE)", "signs": "agree"}, "clean": {"rev-vdW-DF2": 6.25, "r²SCAN+rVV10": 6.92, "optB88-vdW": 6.0, "RPBE": 9.83}}, "rise_from_the_clean_face_eV": {"rev-vdW-DF2": 0.15, "r²SCAN+rVV10": 0.13, "optB88-vdW": -0.04, "RPBE": -1.18, "range": "1.33 eV, 355% of their mean size (0.19 eV without RPBE)", "signs": "differ"}, "in_rev-vdW-DF2": {"bonded": "Ru to 3 Si; O to 1 Si", "bonded_on_the_clean_face": "Ru to 3 Ru; C to 1 Ru (×3); O to 1 Ru; C to 3 Ru", "bonds_to_the_slab_Å": {"Ru1–Si(l)": [2.38, 2.46, 2.5], "O15–Si(l)": [1.68]}, "own_bonds_Å": {"C2–C6": 1.5, "Ru1–O7": 2.28, "C6–O7": 1.26, "C6–C8": 1.45, "C8–C10": 1.36, "C10–C11": 1.49, "C10–O15": 1.35, "Ru1–C16": 1.91, "C16–O17": 1.16, "Ru1–C18": 1.91, "C18–O19": 1.16}, "bader_charge_e": -0.95, "bader_charges_e": {"Ru1": 0.26, "C2": -0.01, "C6": 0.86, "O7": -1.11, "C8": -0.02, "C10": 0.57, "C11": 0.03, "O15": -1.36, "C16": 0.92, "O17": -1.12, "C18": 0.9, "O19": -1.13}, "work_function_eV": {"the_layer_alone": 5.03, "with_it": 4.29}, "structure_Å": "Ru1 0.00 0.00 3.53; C2 -2.60 1.32 5.53; H3 -2.28 0.51 6.21; H4 -2.89 0.85 4.57; H5 -3.48 1.81 5.96; C6 -1.47 2.27 5.30; O7 -0.43 1.93 4.67; C8 -1.63 3.59 5.89; H9 -2.47 3.69 6.57; C10 -0.88 4.72 5.71; C11 -1.16 6.00 6.43; H12 -1.43 6.78 5.69; H13 -1.96 5.90 7.16; H14 -0.24 6.35 6.92; O15 0.16 4.81 4.86; C16 1.58 -0.60 4.42; O17 2.56 -1.02 4.87; C18 -1.12 -1.18 4.52; O19 -1.68 -1.99 5.13; Si(l) 0.14 -1.45 1.65; Si(l) -1.44 0.82 1.72; Si(l) 1.49 0.87 1.72; Si(l) 0.08 4.78 3.18"}, "notes": ["Ru(acac)(CO)2* is bound differently on the clean face (Ru to 3 Ru; C to 1 Ru (×3); O to 1 Ru; C to 3 Ru), so the two faces' values are of unlike states."], "doubts": ["Some of these results are doubtful; see the notes after them."], "notes_on_the_results": {"doubts": ["Ru(acac)(CO)2* on the clean face has a ligand that touches its Ru only by another atom than the usual C, which is 2.64 Å away."]}, "run_times": ["a search for a fragment's layers with the learned potential PET-MAD (137 atoms): 3,958 s on 16 vCPUs (AMD EPYC).", "anneals by molecular dynamics, and relaxations with a learned potential, and not DFT, 3 runs (125 to 129 atoms): 94 to 144 s each on one shared H100.", "relaxations with a learned potential, and not DFT, 4 runs (125 to 144 atoms): 2 to 41 s each on one shared H100.", "rev-vdW-DF2 relaxation of a slab in our DFT code, 22 runs (125 to 144 atoms): 85 to 1,952 s each on 16 vCPUs (AMD EPYC, Intel Xeon).", "rev-vdW-DF2 single point on a slab in our DFT code, with a search for lower electronic states, 3 runs (125 atoms): 75 to 2,679 s each on 16 vCPUs (Intel Xeon).", "a search for a fragment's poses with the learned potential PET-MAD (144 atoms): 1,476 s on 16 vCPUs (AMD EPYC).", "r²SCAN+rVV10 single point on a slab in our DFT code, with a search for lower electronic states, 2 runs (125 to 144 atoms): 1,232 to 1,895 s each on 16 vCPUs (Intel Xeon).", "optB88-vdW single point on a slab in our DFT code, with a search for lower electronic states, 2 runs (125 to 144 atoms): 320 to 339 s each on 16 vCPUs (Intel Xeon).", "RPBE single point on a slab in our DFT code, with a search for lower electronic states, 2 runs (125 to 144 atoms): 90 to 279 s each on 16 vCPUs (AMD EPYC, Intel Xeon).", "a run of our DFT code that needed more memory (144 atoms): 1,061 s on 16 vCPUs (Intel Xeon).", "rev-vdW-DF2 single point on a slab in our DFT code, with a search for lower electronic states (144 atoms): 774 s on 32 vCPUs (Intel Xeon).", "rev-vdW-DF2 force constants of an adsorbate by finite differences in our DFT code, 4 runs (144 atoms): 1,823 to 1,953 s each on 16 vCPUs (Intel Xeon)."]}